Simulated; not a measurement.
{"formula": "C20H12F4N2", "space_group": "P2_1/c", "property": "band gap", "method": {"name": "HSE06, without phonons or spin–orbit coupling, but for the values that name the coupling", "program": "dft", "known_error": ""}, "notes": ["Coordinates of k are in the reciprocal axes of the conventional cell."], "values": {"band_gap_eV": 2.77, "gap_type": "indirect", "valence_top_at": "zone-boundary point k = (0.5, 0, 0)", "conduction_bottom_at": "zone-boundary point k = (0, 0.5, 0)", "least_direct_gap_eV": 3.12, "least_direct_gap_at": "zone-boundary point k = (0.5, 0, 0)", "band_gap_with_spin_orbit_eV": 2.77}, "structure": {"cell": {"a": 16.734, "b": 3.69, "c": 11.876, "beta": 95.68}, "sites": [["C", "4e", 0.0232, 0.0231, 0.3904], ["C", "4e", 0.0512, 0.6502, 0.0873], ["C", "4e", 0.0751, 0.63, 0.9774], ["C", "4e", 0.1538, 0.732, 0.4582], ["C", "4e", 0.2617, 0.6492, 0.3564], ["C", "4e", 0.2845, 0.0219, 0.7595], ["C", "4e", 0.323, 0.7548, 0.9403], ["C", "4e", 0.3645, 0.093, 0.7481], ["C", "4e", 0.4029, 0.6741, 0.4274], ["C", "4e", 0.4247, 0.5031, 0.3307], ["H", "4e", 0.0427, 0.0427, 0.3063], ["H", "4e", 0.0922, 0.7356, 0.6547], ["H", "4e", 0.1888, 0.6159, 0.5324], ["H", "4e", 0.307, 0.606, 0.0132], ["H", "4e", 0.4489, 0.7579, 0.4928], ["H", "4e", 0.4866, 0.0558, 0.8185], ["N", "4e", 0.1818, 0.7562, 0.8614], ["F", "4e", 0.2288, 0.1273, 0.6768], ["F", "4e", 0.3828, 0.238, 0.1533]], "relaxed_in": "r²SCAN+rVV10", "starting_structure": "a measured one from the Crystallography Open Database"}, "ground_state": {"method": "r²SCAN+rVV10", "program": "dft", "energy_above_hull_meV_per_atom": 343, "band_gap_eV": 2.06, "magnetic_order": "none"}, "notes_on_the_results": {"notes": ["Spin–orbit coupling doesn't change the gap in r²SCAN on this structure, and so is taken not to change HSE06's."]}, "run_times": {"this_property": ["HSE06 single point with band energies (76 atoms, 18 k-points, bands at 7 k-points): 85 s on 32 vCPUs (Intel Xeon).", "r²SCAN single point, 2 runs (76 atoms): 11 s (12 k-points) and 23 s (60 k-points) on 16 vCPUs.", "r²SCAN single point with band energies, 2 runs (76 atoms, 12 k-points): 20 s (bands at 10 k-points) and 37 s (bands at 38 k-points) on 16 vCPUs (Intel Xeon).", "r²SCAN+SOC single point with band energies (76 atoms, 12 k-points, with a search for the band edges over many further k-points): 70 s on 16 vCPUs (Intel Xeon).", "Together these used 88 vCPU-minutes.", "Of these, the runs added for a study of the band edges with spin–orbit coupling (methods run: r²SCAN, r²SCAN+SOC) used 43 vCPU-minutes.", "A calculation may also rest on runs that weren't added for it."]}}